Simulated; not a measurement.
{"formula": "C6H18I6N2Pb", "space_group": "P2_1/c", "property": "band gap", "method": {"name": "HSE06, without phonons or spin–orbit coupling, but for the values that name the coupling", "program": "dft", "known_error": "In our tests on ten halides of Tl or Pb, HSE06 without spin–orbit coupling missed the measured gap by 0.3 eV on average, either way."}, "notes": ["The change that spin–orbit coupling makes to the gap is from HSE06 made self-consistent with it.", "HSE06's band edges weren't searched for again with the coupling, so its gap with that may really be narrower.", "In our tests on five halides of Tl or Pb, HSE06's gap with the coupling was 0.4 to 1.0 eV narrower than the measured one.", "Coordinates of k are in the reciprocal axes of the conventional cell."], "caution": "The crystal's structure or ground state is in some doubt; see the notes after the results.", "structure": {"cell": {"a": 13.885, "b": 8.977, "c": 8.468, "beta": 98.3}, "sites": [["N", "4e", 0.1883, 0.047, 0.6083], ["H", "4e", 0.1341, 0.5173, 0.0467], ["H", "4e", 0.1757, 0.1574, 0.5776], ["H", "4e", 0.1854, 0.0388, 0.7294], ["H", "4e", 0.2459, 0.7289, 0.0508], ["H", "4e", 0.2862, 0.0206, 0.4446], ["H", "4e", 0.3019, 0.6782, 0.2426], ["H", "4e", 0.3394, 0.0756, 0.6385], ["H", "4e", 0.4051, 0.6621, 0.5797], ["H", "4e", 0.4092, 0.6838, 0.9487], ["Pb", "2a", 0, 0, 0], ["C", "4e", 0.286, 0.0013, 0.5719], ["C", "4e", 0.3045, 0.6608, 0.1152], ["C", "4e", 0.3987, 0.7176, 0.0685], ["I", "4e", 0.0451, 0.6977, 0.8176], ["I", "4e", 0.2269, 0.0748, 0.0314], ["I", "4e", 0.472, 0.1355, 0.2815]], "relaxed_in": "r²SCAN+rVV10", "starting_structure": "a measured one from the Crystallography Open Database"}, "values": {"band_gap_eV": 2.87, "gap_type": "indirect, but nearly direct", "valence_top_at": "zone-boundary point k = (0.5, 0, 0)", "conduction_bottom_at": "Γ", "least_direct_gap_eV": 2.88, "least_direct_gap_at": "zone-boundary point k = (0.5, 0, 0)", "band_gap_with_spin_orbit_eV": 2.0, "gap_type_with_spin_orbit": "direct, or nearly so", "least_direct_gap_with_spin_orbit_eV": 2.0}, "ground_state": {"method": "r²SCAN+rVV10", "program": "dft", "energy_above_hull_meV_per_atom": 65, "band_gap_eV": 2.55, "band_gap_with_spin_orbit_eV": 1.73, "magnetic_order": "none"}, "notes_on_the_results": {"notes": ["At their nearest, the two edges' k-points lie 0.23 Å⁻¹ apart.", "The remaining notes are on the crystal's structure and ground state.", "The ground state's band edges weren't searched for again with spin–orbit coupling, so its gap with that may be too wide."]}, "run_times": {"this_property": ["HSE06 single point with band energies, 2 runs (66 atoms, 4 k-points): 23 s (bands at 1 k-point) and 47 s (bands at 6 k-points) on 32 vCPUs (AMD EPYC).", "HSE06+SOC single point with band energies (66 atoms, 4 k-points, bands at 1 k-point): 2.2 min on 32 vCPUs (AMD EPYC).", "Together these used 1.8 vCPU-hours."]}}